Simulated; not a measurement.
{"formula": "WGe2", "space_group": "I4/mmm", "property": "vacancy", "of": {"defect": "Ge vacancy", "charge": 0}, "method": {"name": "r²SCAN supercell, relaxed in a fixed cell", "program": "dft", "known_error": "In 25 pure metals the vacancy's energy was 0.3 eV from the measured one on average and up to 1.1 eV off; no alloy or metallic compound was checked, and of magnetic compounds only two oxides, whose O vacancies were 0.3 and 0.9 eV too high."}, "notes": ["It is in a supercell of 48 atoms that repeats every 9.4 Å.", "The values leave out spin–orbit coupling.", "The remaining notes are on the crystal's structure and ground state.", "The measured crystal that matches it was made under high pressure, and may be only metastable at normal pressure.", "A real form can lie above another if it is made at high pressure or temperature. DFT can also misrank two forms, as r²SCAN puts rutile above anatase, and hcp Co above bcc."], "caution": "Some of these results are doubtful; see the notes after them.", "structure": {"cell": {"a": 3.323, "c": 8.179}, "sites": [["W", "2a", 0, 0, 0], ["Ge", "4e", 0, 0, 0.3377]], "relaxed_in": "r²SCAN", "starting_structure": "a calculated one from the Materials Project"}, "values": {"formation_energy_with_its_atom_put_in_its_element_eV": 0.94, "the_same_with_no_atom_moved_eV": 1.93, "element_as": "Ge (space group Fd-3m)", "change_of_net_moment_muB": 0.0}, "ground_state": {"method": "r²SCAN", "program": "dft", "energy_above_hull_meV_per_atom": 127, "magnetic_order": "none"}, "notes_on_the_results": {"notes": ["Relaxing moves the nearest atoms: 5 Ge by 0.18 to 0.38 Å inwards; 5 W by 0.08 Å outwards.", "The defect shifts the Fermi level of so small a cell, so the energy can lie 0.5 eV above a lone defect's.", "A learned potential (PET-OMat) gave DFT its first guess, and found no other low minimum by pushing the atoms around this vacancy. From the undistorted crystal, DFT reached the same energy.", "The crystal lies above a mixture that has elemental Ge, so Ge's chemical potential in it may be above the element's, which would raise the energy by as much.", "The remaining notes are on the crystal's structure and ground state.", "Another structure of this formula, one from the Materials Project in space group Pnma, lies 58 meV per atom below the crystal."]}, "run_times": {"this_property": ["The learned potential PET-OMat, relaxations of a supercell with a vacancy (47 atoms, 1 defect position): 41 s on 16 vCPUs (AMD EPYC).", "r²SCAN relaxation in a fixed cell, 3 runs (3×3×3 k-mesh): from 37 s (48 atoms, 5 steps) to 50 s (47 atoms, 5 steps) on 16 vCPUs (AMD EPYC), summing to 2.1 min.", "r²SCAN single point, 5 runs (47 atoms): from 28 s (3×3×3 k-mesh, spin-polarised) to 90 s (200 k-points) on 16 vCPUs (AMD EPYC), summing to 4.5 min.", "r²SCAN single point, 3 runs: from 7 s (3 atoms, 432 k-points) to 68 s (47 atoms, 3×3×3 k-mesh) on 4 vCPUs (AMD EPYC), summing to 88 s.", "Together these used 2.1 vCPU-hours.", "Its runs, timed or not, include those on the perfect crystal, but not any shared ones behind its element's energy."]}}